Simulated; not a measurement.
{"formula": "Cu3B7O13Cl", "space_group": "F-43c", "property": "core-level binding energy in X-ray photoemission", "of": {"line": "Cl 2p3/2"}, "method": {"name": "HSE06 without the valence electrons' spin–orbit coupling, with a core electron taken out of one atom in a supercell of 48 atoms, and the valence electrons relaxed (ΔSCF)", "program": "dft", "known_error": "In our tests without moments, this calculation in HSE06 missed 25 measured lines of B to Ti by 0.45 eV on average, mostly on the low side."}, "notes": ["The spins were started in the crystal's antiferromagnetic order.", "Counted from the valence band's top, an energy tells as much of that top as of the atom's charge, and a spectrum that is counted from the Fermi level would lie higher.", "The energies are the calculation's own, with no measured line to set their scale. In the supercell, the DFT code's search for a lower state of the electrons was off. Satellites, vibrations and surfaces are left out.", "The remaining notes are on the crystal's structure and ground state.", "r²SCAN can choose the wrong magnetic order, or give one to a crystal that really has none."], "caution": "The crystal's structure or ground state is in some doubt; see the notes after the results.", "structure": {"cell": {"a": 11.924}, "sites": [["Cu", "24c", 0, 0.25, 0.25], ["B", "24d", 0.25, 0, 0], ["B", "32e", 0.0812, 0.0812, 0.0812], ["O", "8a", 0, 0, 0], ["O", "96h", 0.0172, 0.0995, 0.1804], ["Cl", "8b", 0.25, 0.25, 0.25]], "relaxed_in": "r²SCAN", "starting_structure": "a calculated one from the Materials Cloud three-dimensional crystals database, as copied in the data set Massive Atomic Diversity"}, "values": {"binding_energy_from_the_valence_band_top_eV": 194.84, "counted_from": "the valence band's top"}, "ground_state": {"method": "r²SCAN", "program": "dft", "energy_above_hull_meV_per_atom": 0, "magnetic_order": "antiferromagnetic"}, "notes_on_the_results": {"notes": ["The same calculation in plain r²SCAN gives 198.06 eV. Part of that difference is the core's own, and alike in all of the element's crystals.", "The hole leaves the supercell charged. The DFT code adds 0.72 eV for its periodic images, with the electrons' permittivity of 3.8 that it gives in PBEsol+U.", "The remaining notes are on the crystal's structure and ground state.", "Without a U, the gap in r²SCAN of a compound with moments on an open d shell can be several times too narrow."]}, "run_times": {"this_property": ["HSE06 single point (48 atoms, 16 k-points, spin-polarised): 78 s on 16 vCPUs (AMD EPYC).", "PBEsol+U DFPT permittivity and Born charges with their ground state (48 atoms, 4×4×4 k-mesh, further k-points of its own for the field's response, spin-polarised): 97 s on 16 vCPUs (AMD EPYC).", "pydefect, image-charge correction: 2 s on 4 vCPUs (AMD EPYC).", "HSE06 ΔSCF core-level binding energy from a ground state and a core-hole run (48 atoms, 16 k-points, spin-polarised): 7.3 min on 16 vCPUs (AMD EPYC).", "r²SCAN single point (48 atoms, 16 k-points, spin-polarised): 13 s on 16 vCPUs (AMD EPYC).", "r²SCAN ΔSCF core-level binding energy from a ground state and a core-hole run (48 atoms, 16 k-points, spin-polarised): 34 s on 16 vCPUs (AMD EPYC).", "Together these used 2.9 vCPU-hours."]}}